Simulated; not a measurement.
{"formula": "KNaYCl5", "space_group": "C2/c", "property": "Bader charges", "method": {"name": "r²SCAN+rVV10, with Bader's analysis of the density", "program": "our DFT code", "known_error": "In our tests on over 100 crystals, our DFT code's and VASP's mean charges of an element differed by 0.01 e in the median, and by about 0.3 e at most, in perchlorates, where our DFT code's match a calculation with all the electrons."}, "notes": ["A Bader charge is not an oxidation state: in a salt it's usually smaller, and in an alloy it also counts how the atoms share the space.", "Our own script averages the atoms' charges, and gives any maximum of the density on a bond between two like atoms of a non-metal or metalloid to those atoms.", "The remaining notes are on the crystal's structure and ground state.", "The gap of a halide in r²SCAN+rVV10 is typically 25 to 35% too narrow, by our tests."], "structure": {"cell": {"a": 8.28, "b": 12.473, "c": 9.584, "beta": 106.32}, "sites": [["K", "4e", 0, 0.3614, 0.25], ["Na", "4e", 0, 0.6762, 0.25], ["Y", "4a", 0, 0, 0], ["Cl", "4e", 0, 0.0945, 0.25], ["Cl", "8f", 0.1274, 0.1823, 0.6121], ["Cl", "8f", 0.1882, 0.4368, 0.9705]], "relaxed_in": "r²SCAN+rVV10", "starting_structure": "a calculated one from the Alexandria database"}, "values": {"mean_charges_e": {"K": 0.89, "Na": 0.88, "Y": 2.19, "Cl": -0.79}, "mean_basin_volumes_Å3": {"K": 23.2, "Na": 10.1, "Y": 13.9, "Cl": 36.8}}, "ground_state": {"method": "r²SCAN+rVV10", "program": "our DFT code", "energy_above_hull_meV_per_atom": 66, "magnetic_order": "none"}, "notes_on_the_results": {"notes": ["The basins leave out 3% of the cell, where the density is under 0.001 electrons per bohr³."]}, "run_times": {"this_property": ["Our DFT code, r²SCAN+rVV10 single point with Bader charges (16 atoms, 96 k-points): 16 s on 16 vCPUs (Intel Xeon)."]}}